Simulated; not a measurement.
{"formula": "RbMgPdCl6", "space_group": "C2", "property": "effective masses", "method": {"name": "r²SCAN+rVV10 without spin–orbit coupling or phonons, as the bare bands' conductivity masses, averaged over each edge's carriers at 300 K", "program": "The DFT code and BoltzTraP2 26.3.1"}, "notes": ["A carrier's mass is the harmonic mean over directions.", "The distance to the next band is the least at one k-point, among the states within 0.1 eV of the edge.", "A density-of-states mass is that of one band with both spins which would hold as many carriers.", "The moments are held in their order, which a real crystal may have lost at 300 K. Another order, even of nearly the same energy, can halve or double a heavy mass.", "Values are capped at 50 mₑ. A heavier mass is only rough, and the interpolation's noise can make it far too light.", "Coordinates of k are in the reciprocal axes of the conventional cell.", "The remaining notes are on the crystal's structure and ground state.", "Without a U, the gap in r²SCAN+rVV10 of a compound with moments on an open d shell can be several times too narrow.", "r²SCAN+rVV10 can choose the wrong magnetic order, or give one to a crystal that really has none."], "caution": "Some of these results are doubtful; see the notes after them.", "values": {"electron_mass_mₑ": 8.9, "electron_masses_by_direction_mₑ": {"along b": 5.8, "at 3° from [101]": 7.1, "at 10° from [10−1]": 40}, "electron_density_of_states_mass_mₑ": 6.6, "effective_density_of_conduction_states_at_300_K_per_cm3": 4.3e+20, "conduction_bottom_at": "near k = (0, 0.67, 0.5)", "distance_to_the_next_conduction_band_of_its_spin_eV": 4.41, "distance_to_the_conduction_bottom_of_the_other_spin_eV": 0.18, "hole_mass_mₑ": 11, "hole_masses_by_direction_mₑ": {"at 5° from a": 4.9, "along b": 18, "at 5° from the normal to the ab plane": "over 50"}, "hole_density_of_states_mass_mₑ": 7.0, "effective_density_of_valence_states_at_300_K_per_cm3": 4.6e+20, "valence_top_at": "zone-boundary point k = (0, 0, 0.5)", "distance_to_the_next_valence_band_of_its_spin_eV": 0.99, "distance_to_the_valence_top_of_the_other_spin_eV": 0.97}, "structure": {"cell": {"a": 6.457, "b": 10.68, "c": 7.342, "beta": 92.25}, "sites": [["Rb", "2a", 0, 0, 0], ["Mg", "2b", 0, 0.6678, 0.5], ["Pd", "2b", 0, 0.3259, 0.5], ["Cl", "4c", 0.1386, 0.4854, 0.6846], ["Cl", "4c", 0.1756, 0.175, 0.6803], ["Cl", "4c", 0.1869, 0.8091, 0.7073]], "relaxed_in": "r²SCAN+rVV10", "starting_structure": "a calculated one from the Alexandria database"}, "ground_state": {"method": "r²SCAN+rVV10", "program": "dft", "energy_above_hull_meV_per_atom": 73, "magnetic_order": "ferromagnetic", "kind_of_order_is_decided_in_this_method": false}, "notes_on_the_results": {"notes": ["Holes, whose edge lies at the zone-boundary point k = (0, 0, 0.5): 4.87 mₑ at 5° from a, 18.5 along b and 51 at 5° from the normal to the ab plane, with a harmonic mean of 10.7. Their density-of-states mass, that of one band with both spins which would hold as many carriers as all their valleys do, is 6.96 mₑ. At the edge's own wavevector, the next band of its spin lies 1.27 eV lower. Among the states within 0.1 eV of the edge, that vertical distance falls to about 0.99 eV. The other spin's edge lies about 0.97 eV lower.", "The gap of these bands, 0.75 eV, is well under HSE06's, 1.83, so their edges may be other states than the real ones, or have other shapes.", "The remaining notes are on the crystal's structure and ground state.", "The magnetic order is undecided, since the lowest states are too close to rank with confidence."], "on_the_method": {"known_error": "We have no test on magnets or on bands as narrow as its electrons' and holes', whose masses depend strongly on the functional, and whose real carriers often hop as small polarons."}}, "run_times": {"this_property": ["r²SCAN+rVV10 single point with band energies, 5 runs (9 atoms, 192 k-points, spin-polarised): from 24 s (bands at 1 k-point) to 62 s (bands at 320 k-points) on 16 vCPUs (Intel Xeon), summing to 3.8 min.", "BoltzTraP2, band interpolation and Boltzmann transport (9 atoms, 4 bands, 325 irreducible k-points): 4 s on 4 vCPUs (AMD EPYC).", "Together these used 61 vCPU-minutes."]}}